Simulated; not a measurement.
{"formula": "RbKPtS2", "space_group": "Imm2", "property": "effective masses", "method": {"name": "r²SCAN+rVV10 without spin–orbit coupling or phonons, as the bare bands' conductivity masses, averaged over each edge's carriers at 300 K", "program": "The DFT code and BoltzTraP2 26.3.1", "known_error": "In our tests against HSE06 with spin–orbit coupling, r²SCAN's mean masses were 8% off for the electrons of 12 semiconductors and 13% off for the holes of nine, which were mostly too light."}, "notes": ["A carrier's mass is the harmonic mean over directions.", "The distance to the next band is the least at one k-point, among the states within 0.1 eV of the edge.", "Coordinates of k are in the reciprocal axes of the conventional cell.", "The remaining notes are on the crystal's structure and ground state.", "The gap in r²SCAN+rVV10 is typically 20 to 30% too narrow, by our tests."], "values": {"electron_mass_mₑ": 0.78, "electron_masses_by_direction_mₑ": {"along a": 0.39, "along b": 0.8, "along c": 16}, "electron_density_of_states_mass_mₑ": 3.2, "effective_density_of_conduction_states_at_300_K_per_cm3": 1.4e+20, "conduction_bottom_at": "near k = (0.26, 0.5, 0)", "distance_to_the_next_conduction_band_eV": 1.98, "hole_mass_mₑ": 1.5, "hole_masses_by_direction_mₑ": {"along a": 0.76, "along b": 1.6, "along c": 18}, "hole_density_of_states_mass_mₑ": 2.9, "effective_density_of_valence_states_at_300_K_per_cm3": 1.2e+20, "valence_top_at": "Γ", "distance_to_the_next_valence_band_eV": 0.97}, "structure": {"cell": {"a": 3.622, "b": 7.164, "c": 9.553}, "sites": [["Rb", "2a", 0, 0, 0], ["K", "2a", 0, 0, 0.3851], ["Pt", "2b", 0, 0.5, 0.1898], ["S", "4d", 0, 0.2137, 0.6904]], "relaxed_in": "r²SCAN+rVV10", "starting_structure": "a calculated one from the Open Quantum Materials Database"}, "ground_state": {"method": "r²SCAN+rVV10", "program": "dft", "energy_above_hull_meV_per_atom": 6, "magnetic_order": "none"}, "run_times": {"this_property": ["r²SCAN+rVV10 single point with band energies, 2 runs (5 atoms, 80 k-points): 9 s (bands at 78 k-points) and 9 s (bands at 126 k-points) on 4 vCPUs (Intel Xeon).", "r²SCAN+rVV10 single point with band energies, 4 runs (5 atoms, 80 k-points): from 9 s (bands at 289 k-points) to 11 s (bands at 320 k-points) on 16 vCPUs (AMD EPYC), summing to 38 s.", "BoltzTraP2, band interpolation and Boltzmann transport (5 atoms, 2 bands, 706 irreducible k-points): 36 s on 4 vCPUs (Intel Xeon).", "Together these used 14 vCPU-minutes."]}}